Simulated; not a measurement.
{"formula": "YInGaSn", "space_group": "Pmmm", "property": "plasma frequency and Fermi velocity", "method": {"name": "r²SCAN", "program": "The DFT code and BoltzTraP2 26.3.1", "known_error": "In our tests on 28 metals, its plasma frequencies missed the measured ones by 13% in the median and were mostly too high, most of all in the magnets Fe and FeSn, at 1.7 and 2.6 times the measured."}, "notes": ["BoltzTraP2 interpolated the bands from 2420 irreducible k-points. The sums over the Fermi surface are at 300 K, without spin–orbit coupling. The plasma frequency is Drude's, unscreened. All electrons are taken to have one mean free path λ, which isn't calculated. Correlations that make electrons heavier are left out.", "The remaining notes are on the crystal's structure and ground state.", "r²SCAN puts grey tin, the reference for Sn, about 0.1 eV per atom too far below white tin, the metal (against the real difference in Mehl et al., arXiv:2010.07168). So a metal's formation energy can be about 0.1 eV too high for each Sn atom, as our fit to measured intermetallics also finds, with a wide scatter. That changes its energy above the hull only where elemental Sn is a competing phase."], "structure": {"cell": {"a": 4.37, "b": 4.473, "c": 4.766}, "sites": [["Y", "1a", 0, 0, 0], ["In", "1g", 0, 0.5, 0.5], ["Ga", "1f", 0.5, 0.5, 0], ["Sn", "1d", 0.5, 0, 0.5]], "relaxed_in": "r²SCAN", "starting_structure": "a calculated one from the Alexandria database"}, "values": {"plasma_frequency_eV": 6.38, "rms_fermi_velocity_1e5_m_per_s": 9.79, "resistivity_times_mean_free_path_1e-16_ohm_m2": 12.8, "lowest_plasma_frequency_eV": 5.81, "highest_plasma_frequency_eV": 6.98, "resistivity_times_mean_free_path_along_best_axis_1e-16_ohm_m2": 10.8, "resistivity_times_mean_free_path_along_worst_axis_1e-16_ohm_m2": 15.9}, "ground_state": {"method": "r²SCAN", "program": "dft", "energy_above_hull_meV_per_atom": 59, "magnetic_order": "none"}, "notes_on_the_results": {"notes": ["The plasma frequency is 6.98 eV along b, 6.31 along c and 5.81 along a, with a root mean square of 6.38. On their own k-mesh, these sums have 0.38 states per eV and atom at the Fermi level.", "The resistivity times λ is 10.8 × 10⁻¹⁶ Ω m² along b, 12.6 along c and 15.9 along a, with a harmonic mean of 12.8."]}, "run_times": {"this_property": ["r²SCAN single point with band energies, 5 runs (4 atoms, 490 k-points): from 10 s (bands at 144 k-points) to 16 s (bands at 360 k-points) on 4 vCPUs (AMD EPYC), summing to 69 s.", "r²SCAN single point with band energies, 2 runs (4 atoms, 490 k-points): 8 s (bands at 896 k-points) and 15 s (bands at 2,420 k-points) on 16 vCPUs (AMD EPYC).", "BoltzTraP2, band interpolation and Boltzmann transport, 4 runs (4 atoms, 3 bands): from 10 s (144 irreducible k-points) to 52 s (2,420 irreducible k-points) on 4 vCPUs (AMD EPYC), summing to 90 s.", "Together these used 17 vCPU-minutes."]}}